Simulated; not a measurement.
{"formula": "Ag3BiS3", "space_group": "R3c", "property": "phonon spectrum", "method": {"name": "harmonic phonons by finite displacements in r²SCAN", "program": "Our DFT code for the forces and phonopy 4.13 for the interpolation, with our own scripts for the force constants and sums", "known_error": "In our tests of r²SCAN, 11 of 136 crystals with a measured structure had an imaginary mode, and in 7 crystals whose lowest mode was at 20i to 73i cm⁻¹, VASP's lay within 9 cm⁻¹ of it."}, "notes": ["The LO–TO splitting is from Born charges and ε∞ found by perturbation theory in our DFT code with r²SCAN.", "The zone's boundary is listed only where a wave doubles the cell.", "A negative frequency is an imaginary one.", "Wavevectors q are in the reciprocal axes of the conventional cell. After ≡ comes the shortest equivalent one.", "The vibrations are calculated without spin–orbit coupling, which can shift them with such heavy atoms.", "The remaining notes are on the crystal's structure and ground state.", "r²SCAN puts Cu's and Ag's filled d levels too high, so such a compound's gap is typically 0.6 to 1.1 eV too narrow, and can close.", "With spin–orbit coupling a gap in r²SCAN is usually too narrow, so it needn't be nearer the real one than the gap without."], "caution": "Some of these results are doubtful; see the notes after them.", "values": {"has_imaginary_modes": true, "most_imaginary_frequency_cm-1": -9, "most_imaginary_at": "q = (0, 1/2, 1/4)", "highest_frequency_cm-1": 312, "optical_frequencies_at_gamma_cm-1": [20, 21, 21, 29, 29, 30, 40, 43, 44, 44, 47, 47, 52, 59, 59, 83, 83, 86, 86, 90, 104, 191, 208, 208, 216, 216, 227, 227, 230, 237, 245, 267, 267, 274, 274, 294, 304, 304, 312], "frequencies_at_zone_boundary_cm-1": {"q = (0, 1/2, 1) ≡ (1/2, 1/2, 0)": [11, 19, 20, 23, 29, 30, 32, 35, 37, 37, 42, 46, 48, 50, 53, 55, 59, 60, 74, 79, 80, 90, 94, 98, 199, 200, 206, 219, 221, 226, 231, 232, 248, 252, 257, 262, 278, 279, 296, 296, 308, 310], "q = (1/2, 0, 1/2)": [12, 12, 23, 23, 27, 27, 29, 29, 39, 39, 40, 40, 46, 46, 55, 55, 58, 58, 75, 75, 93, 93, 93, 93, 204, 204, 209, 209, 222, 222, 234, 234, 247, 247, 265, 265, 277, 277, 295, 295, 312, 312], "q = (0, 0, 3/2) ≡ (0, 1, 1/2)": [22, 22, 22, 22, 24, 24, 38, 38, 38, 38, 47, 47, 50, 50, 50, 50, 62, 62, 84, 84, 84, 84, 84, 84, 202, 202, 202, 202, 223, 223, 246, 246, 246, 246, 253, 253, 288, 288, 288, 288, 308, 308]}, "dispersion_cm-1": {"(ζ, 0, 0)": {"ζ = 0": [0, 0, 0, 20, 21, 23, 29, 29, 30, 40, 43, 44, 46, 47, 48, 52, 59, 59, 83, 83, 86, 90, 90, 104, 191, 208, 208, 216, 217, 227, 230, 237, 243, 245, 267, 268, 274, 287, 294, 304, 307, 312], "ζ = 1/2*": [-9, 17, 20, 24, 27, 27, 30, 33, 38, 38, 42, 42, 46, 49, 52, 54, 56, 59, 77, 81, 85, 89, 95, 98, 200, 202, 210, 213, 215, 225, 233, 234, 247, 247, 261, 264, 280, 283, 294, 296, 309, 311], "ζ = 3/4*": [4, 18, 22, 25, 27, 30, 33, 34, 36, 38, 41, 46, 48, 51, 52, 54, 58, 60, 75, 76, 85, 89, 95, 95, 197, 200, 212, 213, 219, 221, 232, 235, 251, 251, 257, 261, 280, 280, 296, 297, 308, 309], "ζ = 3/2": [11, 19, 20, 23, 29, 30, 32, 35, 37, 37, 42, 46, 48, 50, 53, 55, 59, 60, 74, 79, 80, 90, 94, 98, 199, 200, 206, 219, 221, 226, 231, 232, 248, 252, 257, 262, 278, 279, 296, 296, 308, 310]}, "(ζ, ζ, 0)": {"ζ = 0": [0, 0, 0, 20, 21, 23, 29, 29, 30, 40, 43, 44, 46, 47, 48, 52, 59, 59, 83, 83, 86, 90, 90, 104, 191, 208, 208, 216, 217, 227, 230, 237, 243, 245, 267, 268, 274, 287, 294, 304, 307, 312], "ζ = 7/24*": [-7, 17, 20, 24, 26, 27, 31, 32, 37, 39, 41, 43, 46, 49, 52, 54, 55, 59, 77, 81, 83, 89, 95, 98, 200, 202, 211, 211, 219, 225, 232, 235, 245, 249, 261, 264, 278, 284, 292, 297, 309, 311], "ζ = 1/3*": [-6, 18, 20, 24, 27, 28, 32, 33, 37, 38, 42, 44, 46, 50, 53, 55, 56, 60, 76, 79, 83, 89, 95, 98, 200, 202, 209, 213, 221, 224, 231, 236, 246, 250, 260, 263, 278, 283, 293, 296, 310, 310], "ζ = 1/2": [11, 19, 20, 23, 29, 30, 32, 35, 37, 37, 42, 46, 48, 50, 53, 55, 59, 60, 74, 79, 80, 90, 94, 98, 199, 200, 206, 219, 221, 226, 231, 232, 248, 252, 257, 262, 278, 279, 296, 296, 308, 310]}, "(0, 0, ζ)": {"ζ = 0": [0, 0, 0, 20, 21, 21, 29, 29, 33, 41, 43, 44, 44, 47, 47, 52, 59, 59, 83, 83, 86, 86, 94, 104, 191, 208, 208, 216, 216, 227, 227, 230, 245, 250, 267, 267, 274, 274, 304, 304, 306, 312], "ζ = 3/4*": [16, 16, 18, 26, 26, 32, 33, 33, 39, 39, 40, 44, 51, 51, 53, 54, 54, 54, 74, 74, 88, 92, 96, 96, 198, 198, 212, 219, 219, 222, 229, 229, 251, 254, 259, 259, 277, 277, 302, 302, 305, 308], "ζ = 3/2": [22, 22, 22, 22, 24, 24, 38, 38, 38, 38, 47, 47, 50, 50, 50, 50, 62, 62, 84, 84, 84, 84, 84, 84, 202, 202, 202, 202, 223, 223, 246, 246, 246, 246, 253, 253, 288, 288, 288, 288, 308, 308]}}, "density_of_states": {"bin_width_cm-1": 20, "percent_of_modes": [5, 18, 18, 5, 10, 0, 0, 0, 0, 2, 9, 8, 7, 6, 6, 5], "percent_imaginary": 0.4}, "mean_frequency_cm-1": null, "zero_point_energy_meV_per_atom": null, "vibrational_entropy_J_per_K_mol_atoms": null, "isochoric_heat_capacity_J_per_K_mol_atoms": null}, "structure": {"cell": {"a": 11.272, "c": 8.706}, "sites": [["Ag", "18b", 0.0329, 0.4004, 0], ["Bi", "6a", 0, 0, 0.1533], ["S", "18b", 0.2253, 0.1202, 0.4959]], "relaxed_in": "r²SCAN", "starting_structure": "a calculated one, made by putting other elements into a structure from the Materials Project or the Crystallography Open Database and relaxing it with the learned potential PET-OMat"}, "ground_state": {"method": "r²SCAN", "program": "our DFT code", "energy_above_hull_meV_per_atom": 16, "magnetic_order": "none"}, "notes_on_the_results": {"notes": ["The force constants are from frozen waves at 4 distinct wavevectors, on a superlattice that is at least 14 Å across. One more wave was calculated, where the interpolation was imaginary.", "There are imaginary modes at 1 of the 5 wavevectors that were calculated. The lowest calculated mode is 9i cm⁻¹ at q = (0, 1/2, 1/4). It has 81% of its kinetic energy on Ag and 12% on Bi, and moves the atoms mostly perpendicular to c. Ag moves furthest. So the crystal would probably distort at 0 K, unless zero-point motion prevents it. Heat can make such a structure stable, which harmonic phonons can't show.", "The optical frequencies at Γ are without the shift of the longitudinal modes, which takes none above the highest.", "The sums over the modes don't count as values, since they need every mode to be real. With every imaginary mode, which is 0.4% of all, taken as a real one of the same size, the sums over the zone give a mean frequency of 136 cm⁻¹, a zero-point energy of 25.3 meV per atom, and at 298 K an entropy of 46.3 and a heat capacity of 23.6 J/(K·mol of atoms). The lowest gap in the spectrum runs from 63 to 72 cm⁻¹.", "The dispersion's lines are in the reciprocal axes of the conventional cell, and run from Γ up to the wave that doubles the primitive cell. A point with * is interpolated, which is least sure for the lowest branches, and can make a real mode imaginary. At ζ = 0 the longitudinal modes have their shift for that direction. Here the interpolation may well make the lowest modes too soft.", "The remaining notes are on the crystal's structure and ground state.", "The crystal's relaxation moved far from the starting structure.", "Another structure of this formula, one built by analogy with a form of Ag₃SbS₃, in space group P2_1/c, lies 11 meV per atom below the crystal."]}, "run_times": {"this_property": ["Our DFT code, r²SCAN single point, 2 runs (14 atoms): 27 s (128 k-points) and 54 s (96 k-points) on 4 vCPUs (AMD EPYC).", "Our DFT code, r²SCAN single point, 84 runs: from 13 s (14 atoms, 128 k-points) to 2.5 min (56 atoms, 24 k-points) on 16 vCPUs, summing to 83 min.", "Our DFT code, r²SCAN DFPT permittivity and Born charges with their ground state (14 atoms, 54 k-points, further k-points of its own for the field's response): 25 s on 16 vCPUs (AMD EPYC).", "phonopy, phonon spectrum and thermal properties from given force constants (14 atoms): 2 s on 4 vCPUs (AMD EPYC).", "phonopy, phonon density of states from given force constants (14 atoms): 2 s on 4 vCPUs (AMD EPYC).", "phonopy, phonon dispersion from given force constants (14 atoms): 2 s on 4 vCPUs (AMD EPYC).", "Together these used 22 vCPU-hours."]}}